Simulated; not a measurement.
{"series": "F on the dangling bonds in a stack of HfO₂/SiO₂ on Si(001) (model 2)", "what_changes": "the site", "about": "These values are gathered from the members' own records, and the series may have further members that aren't given here. A pair of members is compared in the methods that have both. The methods disagree on it if two put it in opposite orders, each by more than any stated margin, and it's otherwise too close to tell if one is within that margin. Signs are counted likewise. A percentage is null where the mean size is within the margin. Agreement between methods doesn't show that they're right.", "quantities": [{"quantity": "the binding energy against the free atoms or radicals, in eV, with the Fermi level at mid-gap in Si", "methods_and_checks": ["Plane-wave PAW DFT, with waves that fade out about a cutoff of 510 eV and end at 561, the one k-point (¼, ¼, ¼) and 0.01 eV of Gaussian smearing. The meta-GGA r²SCAN and the screened hybrid HSE06 each relaxed all the atoms, at a fixed lattice. The learned potential PET-MAD proposed the forms. Each defect is in its lowest held charge, and a group such as OH is whole unless a note says otherwise. A layer's band edges are calculated apart, in the same functional on a k-mesh, and lined up by the potential at its inner atoms. They are the bulk material's, and lack a thin layer's confinement, though a monolayer's are those of the lone sheet. A crystal's have r²SCAN's shift from spin–orbit coupling, which nothing else has, and a glass's lie in the tails of its bands. Against 10 measured activation energies of H₂'s reaction with dangling bonds and of the H's loss, with zero-point terms, HSE06 was 0.35 eV off on average (16% of their size). That missed our marks, but beat predicting no change between like cases. The others' mean misses were: HISS 0.36 eV (17%), r²SCAN 0.39 eV (18%). At the Si and Ge of a channel, its barriers counted from H₂ in the gas were on average 0.33 eV too low (21%), and its energies to free an H atom 0.48 eV too high (18%). Some of the measured barriers count from H₂ dissolved in the oxide, which could move that first error by 0.1 eV (6%) either way. Those are all in Si, SiGe, SiC or SiO₂, and no other material's, passivant's or step's energy was checked. r²SCAN's anharmonic X–H stretches were on average 2.6% from 12 measured ones, some of them on free surfaces. That failed our check, as it did no better between like cases than predicting no change. Against 10 measured levels of dangling bonds at Si and SiC under SiO₂, HSE06 was 0.58 eV off on average (28% of the gap). That failed our check, as it did no better between like cases than predicting no change. On Si its +1/0 levels were on average 0.31 eV too low (28%), and its 0/−1 levels 0.13 eV too high (12%). On SiC those of a C adatom over a second-layer C, which may not be the measured centre, were 2.01 eV too high (62%). Against 46 measured levels of main-group defects in bulk crystals, placed in the middle of such stacks' channels, HSE06 gave a value for 43, and was 0.13 eV off on average (7% of the gap). That missed our marks, but beat predicting no change between like cases. Against 24 measured levels of transition metals placed likewise, HSE06 was 0.18 eV off on average (13% of the gap). That passed our check. Against 9 measured levels in insulators, which are less surely assigned, HSE06 gave a value for 7, and was 0.54 eV off on average (8% of the insulator's calculated gap), mostly too low. That missed our marks, but beat predicting no change between like cases. Against 36 measured valence offsets at insulators, HSE06 was 0.73 eV off on average (36% of their size), mostly too low. That missed our marks, but beat predicting no change between like cases. HSE06's isotropic hyperfine couplings were a median of 22% from 9 measured ones. That missed our marks, but beat predicting no change between like cases. For HfO₂/SiO₂ on Si(001) (model 2), the HSE06 barrier for holes from Si into amorphous SiO₂, as a mean over its interfaces, is 0.63 eV (14%) under the median of 4 laboratories' measurements. For HfO₂/SiO₂ on Si(001) (model 2), the HSE06 barrier for holes from amorphous HfO₂ into amorphous SiO₂, as a mean over its interfaces, is 0.32 eV (32%) under the median of 2 laboratories' measurements. For HfO₂/SiO₂ on Si(001) (model 2), the HSE06 barrier for electrons from the valence edge of Si into amorphous SiO₂, as a mean over its interfaces, is 0.60 eV (14%) under the median of 2 laboratories' measurements. On HfO₂/SiO₂ on Si(001) (model 2): The disorder of so small a cell leaves a built-in field of about 0.6 V/nm in the film, in HSE06, which shifts its levels with depth."], "members": [{"member": "a dangling bond on Si, backed by three Si, at H106, 0.8 Å into the Si from interface 1, the upper (001) face of Si under SiO₂", "note": "The stack was built round an H atom at this site, so a larger passivant may have less room than one that was there as the insulator grew.", "HSE06": 5.69, "HISS": 5.8, "r²SCAN": 5.82}, {"member": "a dangling bond on Si, backed by two Si and one O, at H100, 0.6 Å into the Si from interface 1, the upper (001) face of Si under SiO₂", "note": "The stack was built round an H atom at this site, so a larger passivant may have less room than one that was there as the insulator grew.", "HSE06": 6.23, "HISS": 6.35, "r²SCAN": 6.35}, {"member": "a dangling bond on Si, backed by two Si and one O, at H114, 0.6 Å into the Si from interface 4, the lower (001) face of Si under SiO₂", "note": "The stack was built round an H atom at this site, so a larger passivant may have less room than one that was there as the insulator grew.", "HSE06": 6.19, "HISS": 6.3, "r²SCAN": 6.31}], "agreement": {"margin": 0.05, "all methods": {"on_each_member's_sign": {"agree": 3, "disagree": 0}, "on_each_pair's_order": {"agree": 2, "disagree": 0, "too_close_to_tell": 1}}, "HISS against HSE06": {"on_each_member's_sign": {"agree": 3, "disagree": 0}, "on_each_pair's_order": {"agree": 2, "disagree": 0, "too_close_to_tell": 1}, "mean_difference": 0.113, "mean_absolute_difference_as_percent_of_the_mean_size": 1.9, "mean_absolute_difference_in_changes_between_members_as_percent_of_their_mean_size": 1.9}, "r²SCAN against HSE06": {"on_each_member's_sign": {"agree": 3, "disagree": 0}, "on_each_pair's_order": {"agree": 2, "disagree": 0, "too_close_to_tell": 1}, "mean_difference": 0.123, "mean_absolute_difference_as_percent_of_the_mean_size": 2.0, "mean_absolute_difference_in_changes_between_members_as_percent_of_their_mean_size": 1.9}}}, {"quantity": "the energy that passivation takes up, in eV, with atoms exchanged with their elements and the Fermi level at mid-gap in Si", "methods_and_checks": ["Plane-wave PAW DFT, with waves that fade out about a cutoff of 510 eV and end at 561, the one k-point (¼, ¼, ¼) and 0.01 eV of Gaussian smearing. The meta-GGA r²SCAN and the screened hybrid HSE06 each relaxed all the atoms, at a fixed lattice. The learned potential PET-MAD proposed the forms. Each defect is in its lowest held charge, and a group such as OH is whole unless a note says otherwise. A layer's band edges are calculated apart, in the same functional on a k-mesh, and lined up by the potential at its inner atoms. They are the bulk material's, and lack a thin layer's confinement, though a monolayer's are those of the lone sheet. A crystal's have r²SCAN's shift from spin–orbit coupling, which nothing else has, and a glass's lie in the tails of its bands. Against 10 measured activation energies of H₂'s reaction with dangling bonds and of the H's loss, with zero-point terms, HSE06 was 0.35 eV off on average (16% of their size). That missed our marks, but beat predicting no change between like cases. The others' mean misses were: HISS 0.36 eV (17%), r²SCAN 0.39 eV (18%). At the Si and Ge of a channel, its barriers counted from H₂ in the gas were on average 0.33 eV too low (21%), and its energies to free an H atom 0.48 eV too high (18%). Some of the measured barriers count from H₂ dissolved in the oxide, which could move that first error by 0.1 eV (6%) either way. Those are all in Si, SiGe, SiC or SiO₂, and no other material's, passivant's or step's energy was checked. r²SCAN's anharmonic X–H stretches were on average 2.6% from 12 measured ones, some of them on free surfaces. That failed our check, as it did no better between like cases than predicting no change. Against 10 measured levels of dangling bonds at Si and SiC under SiO₂, HSE06 was 0.58 eV off on average (28% of the gap). That failed our check, as it did no better between like cases than predicting no change. On Si its +1/0 levels were on average 0.31 eV too low (28%), and its 0/−1 levels 0.13 eV too high (12%). On SiC those of a C adatom over a second-layer C, which may not be the measured centre, were 2.01 eV too high (62%). Against 46 measured levels of main-group defects in bulk crystals, placed in the middle of such stacks' channels, HSE06 gave a value for 43, and was 0.13 eV off on average (7% of the gap). That missed our marks, but beat predicting no change between like cases. Against 24 measured levels of transition metals placed likewise, HSE06 was 0.18 eV off on average (13% of the gap). That passed our check. Against 9 measured levels in insulators, which are less surely assigned, HSE06 gave a value for 7, and was 0.54 eV off on average (8% of the insulator's calculated gap), mostly too low. That missed our marks, but beat predicting no change between like cases. Against 36 measured valence offsets at insulators, HSE06 was 0.73 eV off on average (36% of their size), mostly too low. That missed our marks, but beat predicting no change between like cases. HSE06's isotropic hyperfine couplings were a median of 22% from 9 measured ones. That missed our marks, but beat predicting no change between like cases. For HfO₂/SiO₂ on Si(001) (model 2), the HSE06 barrier for holes from Si into amorphous SiO₂, as a mean over its interfaces, is 0.63 eV (14%) under the median of 4 laboratories' measurements. For HfO₂/SiO₂ on Si(001) (model 2), the HSE06 barrier for holes from amorphous HfO₂ into amorphous SiO₂, as a mean over its interfaces, is 0.32 eV (32%) under the median of 2 laboratories' measurements. For HfO₂/SiO₂ on Si(001) (model 2), the HSE06 barrier for electrons from the valence edge of Si into amorphous SiO₂, as a mean over its interfaces, is 0.60 eV (14%) under the median of 2 laboratories' measurements. On HfO₂/SiO₂ on Si(001) (model 2): The disorder of so small a cell leaves a built-in field of about 0.6 V/nm in the film, in HSE06, which shifts its levels with depth."], "members": [{"member": "a dangling bond on Si, backed by three Si, at H106, 0.8 Å into the Si from interface 1, the upper (001) face of Si under SiO₂", "note": "The stack was built round an H atom at this site, so a larger passivant may have less room than one that was there as the insulator grew.", "HSE06": -4.92, "HISS": -5.15, "r²SCAN": -4.96}, {"member": "a dangling bond on Si, backed by two Si and one O, at H100, 0.6 Å into the Si from interface 1, the upper (001) face of Si under SiO₂", "note": "The stack was built round an H atom at this site, so a larger passivant may have less room than one that was there as the insulator grew.", "HSE06": -5.45, "HISS": -5.7, "r²SCAN": -5.49}, {"member": "a dangling bond on Si, backed by two Si and one O, at H114, 0.6 Å into the Si from interface 4, the lower (001) face of Si under SiO₂", "note": "The stack was built round an H atom at this site, so a larger passivant may have less room than one that was there as the insulator grew.", "HSE06": -5.41, "HISS": -5.66, "r²SCAN": -5.46}], "agreement": {"margin": 0.05, "all methods": {"on_each_member's_sign": {"agree": 3, "disagree": 0}, "on_each_pair's_order": {"agree": 2, "disagree": 0, "too_close_to_tell": 1}}, "HISS against HSE06": {"on_each_member's_sign": {"agree": 3, "disagree": 0}, "on_each_pair's_order": {"agree": 2, "disagree": 0, "too_close_to_tell": 1}, "mean_difference": -0.243, "mean_absolute_difference_as_percent_of_the_mean_size": 4.6, "mean_absolute_difference_in_changes_between_members_as_percent_of_their_mean_size": 3.8}, "r²SCAN against HSE06": {"on_each_member's_sign": {"agree": 3, "disagree": 0}, "on_each_pair's_order": {"agree": 2, "disagree": 0, "too_close_to_tell": 1}, "mean_difference": -0.0433, "mean_absolute_difference_as_percent_of_the_mean_size": 0.8, "mean_absolute_difference_in_changes_between_members_as_percent_of_their_mean_size": 1.9}}}]}